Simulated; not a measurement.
{"property": "formation energy and charge levels of a defect in a 2D semiconductor or insulator", "host": "monolayer WSe₂ (2H)", "formula": "WSe2", "defect": "Sc on a site of Se", "symbol": "Sc_Se", "series": ["Atoms on a site of Se, in monolayer WSe₂, with what is put in changing", "Monolayers with Sc on the site of an anion, with the host changing"], "method": "Plane-wave PAW DFT in our DFT code, on a free-standing monolayer that repeats only in its plane, with no symmetry and no vibrations. r²SCAN+rVV10 made 69 rough relaxations in a cell of 48 sites at one k-point, from different sites, remade bonds, random moves and net spins, and from the lowest neutral shapes among 120 relaxations in the learned potential PET-MAD and in another. r²SCAN+rVV10 relaxed the lowest few at each charge in the main cell of 108 sites at Γ, and HSE06, which has no dispersion here, relaxed the lowest few of those, and each charge's shape at the next. r²SCAN+rVV10 also tried HSE06's lowest. rev-vdW-DF2 relaxed only r²SCAN+rVV10's lowest, or failing that HSE06's. Each of these three functionals has its own lattice, which is held. Forces were brought under 0.025 eV/Å. The charges from −2 to +2 were tried. The screened hybrid is a single point on HSE06's structure. It is r²SCAN with a share of exact exchange that follows the sheet's calculated screening, from 6% at short range to 100% at long range. Spin–orbit coupling is only in the values that name it, which are single points with any moment along the normal. Each listed charge's lowest state in the main cell was tested by our DFT code's search for lower electronic states. A charged cell is corrected to a lone defect by our own form of the dielectric-slab correction (after Komsa and others, Phys. Rev. X 4, 031044), with r²SCAN+rVV10's static polarisabilities and the far atoms' potentials.", "lab_check_and_known_error": "This kind missed its lab check for levels, sites and ionisation energies, and passed it for the type of doping. The levels were measured by tunnelling in Mo and W dichalcogenides on substrates, while these sheets are free, and are themselves uncertain by 0.1 to 0.35 eV. With spin–orbit shifts added, HSE06's one-electron levels missed 21 measured depths by 0.30 eV on average (14% of the gap, against a mark of 10%), mostly by being shallower, and ordered 87% of clearly different pairs rightly. Its charge transition levels missed 12 by 0.29 eV (15%), the screened hybrid's by 0.27 (14%), and both ordered only 55% rightly. HSE06 had the measured type of doping in 24 of 26 cases, and the site, shape or spin in 10 of 14, some of them measured on thicker crystals, and two hosts' ionisation energies missed by 3% on average. Before doubtful measurements were set aside those were 25 of 29, 10 of 15 and, for three hosts, 6%. No formation energy was checked against a measurement. In r²SCAN+rVV10, and mostly in Mo and W dichalcogenides, a cell about twice as large moved formation energies and levels by 0.02 eV on average (under 1% of the mean energy or gap), though a shallow carrier's can move by 0.2. In that functional VASP repeated 49 formation energies to 0.02 eV on average (0.7% of their mean size), and 99 levels to under 0.01 eV (0.3% of the gap). In 59 cases from across this kind, a search with three times the starts found an HSE06 state that was over 0.1 eV lower (4% of a typical gap) at 10 of 195 charges, by up to 0.85 eV, though at none in a Mo or W dichalcogenide.", "definitions": "A defect counts as named while its guests stay near their sites and no other atom leaves its own by most of a bond. Other defects of the same atoms, such as swaps, weren't searched in full. Charge transition levels are thermodynamic, between the lowest shapes and spins found at each charge, and include the weakly screened energy of charging a sheet in vacuum. Of the band gaps, only the screened hybrid's and G₀W₀'s have that energy too, so a level just beyond another method's edge (a negative depth) can be inside a free sheet's gap. The screened hybrid's depths can be a few tenths of an eV too large, as its gap is mostly wider than G₀W₀'s and lacks spin–orbit coupling. A substrate or a dielectric would narrow the gap, and make donors and acceptors shallower. A carrier spreads over the cell if its mean weight on the outer half of the atoms is over 60% of that on all. A charge that is only such a carrier isn't counted, and a method that doesn't hold a charge has no value for its levels. A defect that is positive at mid-gap acts as a donor, and one that is negative as an acceptor, while a neutral one may still be a deep trap. There two charges are given where a level lies within 0.1 eV, and a neutral defect's spread carrier counts as given up. The screening length is 2π times the in-plane polarisability. One-electron levels are Kohn–Sham eigenvalues above that method's valence band, aligned by the far atoms with no charge correction. They're among the ten bands on either side of the last filled one, less those that spread over the cell. Without spin or spin–orbit coupling each holds two electrons. HSE06's solid reservoirs have r²SCAN+rVV10's cells, which are scaled to its own minimum unless they hold layers, chains or molecules. In a limit that is rich in one of the host's elements, the monolayer sets the other's, and no further compound is considered. A method in which the monolayer is unstable against its elements has no such limits. Heights count from the bent sheet, and nearest atoms are in Å from the defect's middle, with z along the normal. Moments are Hirshfeld's. A small v is a vacancy.", "notes": ["Sc_Se(+1) has another spin within 0.05 eV in HSE06, so its spin is undecided.", "In HSE06 the level to the charge +2 lies well inside the valence band, and isn't listed.", "At the charge -2, r²SCAN+rVV10 didn't hold a further electron at the defect."], "host_values": {"lattice_constants_Å": {"HSE06": [3.287], "r²SCAN+rVV10": [3.299], "rev-vdW-DF2": [3.304]}, "bonds_in_HSE06_Å": {"W–Se": [2.52]}, "band_gap_eV": {"HSE06": 2.08, "screened hybrid": 2.58, "r²SCAN+rVV10": 1.7, "rev-vdW-DF2": 1.6, "r²SCAN+rVV10 with spin–orbit coupling": 1.41, "G₀W₀ from r²SCAN, on HSE06's structure": 2.35}, "valence_band_from_the_vacuum_eV": {"HSE06": -5.47, "screened hybrid": -5.77, "r²SCAN+rVV10": -5.34, "rev-vdW-DF2": -5.31, "r²SCAN+rVV10 with spin–orbit coupling": -5.09}, "static_screening_length_in_r²SCAN+rVV10_Å": 44.1, "formation_energy_eV_per_formula_unit": {"HSE06": -1.94, "r²SCAN+rVV10": -1.62, "rev-vdW-DF2": -1.48}}, "formation_energy_when_neutral_eV": {"from hcp Sc and solid Se (P3_121)": {"HSE06": 2.23, "r²SCAN+rVV10": 2.17, "rev-vdW-DF2": 2.12}, "on the two limits": "They are lower bounds, since a guest's own compounds with the host's elements may form first, which can raise them by several eV.", "W-rich, with Sc from hcp Sc": {"HSE06": 1.26, "r²SCAN+rVV10": 1.36, "rev-vdW-DF2": 1.38}, "Se-rich, with Sc from hcp Sc": {"HSE06": 2.23, "r²SCAN+rVV10": 2.17, "rev-vdW-DF2": 2.12}}, "charge_with_the_Fermi_level_at_mid_gap": {"HSE06": "0", "screened hybrid": "0", "r²SCAN+rVV10": "0", "rev-vdW-DF2": "0"}, "charges_stable_within_the_gap": {"HSE06": [1, 0, -1], "screened hybrid": [1, 0, -1]}, "charge_transition_levels": [{"transition": "(+1/0)", "from_the_vacuum_eV": {"HSE06": -5.1, "screened hybrid": -5.11, "r²SCAN+rVV10": -5.12, "rev-vdW-DF2": -5.21, "r²SCAN+rVV10 with spin–orbit coupling": -5.09}, "above_the_valence_band_eV": {"HSE06": 0.37, "screened hybrid": 0.66, "r²SCAN+rVV10": 0.22, "rev-vdW-DF2": 0.1, "r²SCAN+rVV10 with spin–orbit coupling": 0.0}, "below_the_conduction_band_eV": {"HSE06": 1.7, "screened hybrid": 1.92, "r²SCAN+rVV10": 1.48, "rev-vdW-DF2": 1.5, "r²SCAN+rVV10 with spin–orbit coupling": 1.41}}, {"transition": "(0/-1)", "from_the_vacuum_eV": {"HSE06": -4.02, "screened hybrid": -4.02, "r²SCAN+rVV10": -4.05, "rev-vdW-DF2": -4.14, "r²SCAN+rVV10 with spin–orbit coupling": -4.03}, "above_the_valence_band_eV": {"HSE06": 1.46, "screened hybrid": 1.75, "r²SCAN+rVV10": 1.3, "rev-vdW-DF2": 1.17, "r²SCAN+rVV10 with spin–orbit coupling": 1.06}, "below_the_conduction_band_eV": {"HSE06": 0.62, "screened hybrid": 0.83, "r²SCAN+rVV10": 0.4, "rev-vdW-DF2": 0.43, "r²SCAN+rVV10 with spin–orbit coupling": 0.35}}], "agreement_of_the_methods": "HSE06, r²SCAN+rVV10 and rev-vdW-DF2 agree on the sign of the formation energy from the elements, and span 0.11 eV, or 5% of the largest. HSE06, screened hybrid, r²SCAN+rVV10 and rev-vdW-DF2 agree on its charge at mid-gap. From the vacuum, the 4 functionals' (+1/0) levels span 0.11 eV, or 5% of HSE06's gap. From the vacuum, the 4 functionals' (0/-1) levels span 0.12 eV, or 6% of HSE06's gap.", "states": [{"charge": 1, "method": "HSE06", "net_spin_μB": 2, "structure": "One Sc lies 0.43 Å outwards from a site of Se, with 3 W at 2.83 (×2) and 2.85 Å and 6 Se at 3.17 (×2), 3.19, 3.21 (×2) and 3.23 Å.", "largest_moments_μB": ["Sc 0.72", "W 0.32", "W 0.32", "W 0.32"], "Bader_charges_e": ["Sc +1.45"], "one_electron_levels_in_the_gap_eV": {"HSE06": ["2.02: up, empty, 42% on W, 37% on Se, 21% on Sc", "2.07 (×2): up, empty, 45% on W, 34% on Se, 21% on Sc", "1.07 (×2): down, empty, 54% on W, 24% on Se, 22% on Sc"], "r²SCAN+rVV10 with spin–orbit coupling": ["0.43: empty", "0.48: empty", "1.32: empty"]}, "charge_correction_eV": 0.83, "nearest_atoms": ["Sc 0.00 0.00 1.99", "W -1.60 0.91 -0.18", "W -0.03 -1.81 -0.18", "W 1.55 0.92 -0.19", "Se 3.14 0.00 1.58", "Se 1.56 -2.73 1.58", "Se -1.61 2.76 1.58", "Se -3.20 0.00 1.58", "Se 1.55 2.76 1.58", "Se -1.62 -2.74 1.58", "Se -0.03 0.01 -1.91"], "next_states_found": [{"higher_by_eV": {"HSE06": 0.01}, "net_spin_μB": 0, "structure": "One Sc lies 0.42 Å outwards and 0.51 Å sideways from a site of Se, with 3 W at 2.64 and 2.99 (×2) Å and 4 Se at 2.81 (×2) and 3.17 (×2) Å."}, {"higher_by_eV": {"HSE06": 0.13}, "net_spin_μB": 0, "structure": "One Sc lies 0.43 Å outwards from a site of Se, with 3 W at 2.83 (×2) and 2.86 Å and 6 Se at 3.17 (×2), 3.18, 3.21 (×2) and 3.23 Å. Its moments are opposed (a broken-symmetry state), so this isn't a true gap between multiplets."}]}, {"charge": 0, "method": "HSE06", "net_spin_μB": 1, "structure": "One Sc lies 0.35 Å outwards and 0.29 Å sideways from a site of Se, with 3 W at 2.71, 2.78 and 2.91 Å and 5 Se at 2.92, 2.99, 3.13, 3.33 and 3.37 Å.", "largest_moments_μB": ["W 0.41", "Sc 0.30", "W 0.16", "W -0.05"], "Bader_charges_e": ["Sc +1.42"], "one_electron_levels_in_the_gap_eV": {"HSE06": ["0.27: up, filled, 55% on W, 24% on Se, 20% on Sc", "0.34: up, filled, 55% on W, 26% on Se, 19% on Sc", "0.40: down, filled, 54% on W, 24% on Se, 23% on Sc", "1.47: down, empty, 55% on W, 24% on Se, 21% on Sc"], "r²SCAN+rVV10 with spin–orbit coupling": ["0.13: filled", "0.20: filled", "0.26: filled", "0.84: empty"]}, "nearest_atoms": ["Sc 0.00 0.00 1.91", "W 1.73 1.14 -0.14", "W -1.38 1.19 -0.18", "W 0.22 -1.67 -0.21", "Se -1.39 -2.54 1.58", "Se -2.96 0.22 1.59", "Se 1.79 -2.55 1.57", "Se 3.35 0.20 1.59", "Se 1.76 2.99 1.59", "Se -1.39 3.00 1.58", "Se 0.19 0.21 -1.88"]}, {"charge": -1, "method": "HSE06", "net_spin_μB": 0, "structure": "One Sc lies 0.28 Å outwards from a site of Se, with 3 W at 2.76 Å and 6 Se at 3.19 Å.", "Bader_charges_e": ["Sc +1.38"], "one_electron_levels_in_the_gap_eV": {"HSE06": ["0.74 (×2): filled, 54% on W, 24% on Se, 22% on Sc"], "r²SCAN+rVV10 with spin–orbit coupling": ["0.57 (×2): filled", "0.61 (×2): filled"]}, "charge_correction_eV": 0.68, "nearest_atoms": ["Sc 0.00 0.00 1.84", "W -1.63 0.94 -0.18", "W -0.01 -1.87 -0.18", "W 1.62 0.94 -0.18", "Se -1.59 2.76 1.58", "Se 1.59 -2.75 1.58", "Se 1.58 2.76 1.58", "Se -3.19 -0.01 1.58", "Se 3.18 -0.01 1.58", "Se -1.60 -2.75 1.58", "Se 0.00 0.00 -1.86"]}], "run_times": ["r²SCAN+rVV10 single point in our DFT code (48 atoms): 18 s on 4 vCPUs (AMD EPYC).", "r²SCAN+rVV10 rough relaxations of the search, up to eight in turn, in our DFT code, 16 runs (48 atoms): 52 to 2,745 s each on 4 vCPUs (AMD EPYC, AMD EPYC 9755).", "relaxations with a learned potential, and not DFT (48 atoms): 10 s on one shared H100.", "relaxations with the learned potential PET-MAD, and not DFT (48 atoms): 60 s on 16 vCPUs (Intel Xeon).", "r²SCAN+rVV10 single point in our DFT code, 6 runs (108 atoms): 36 to 176 s each on 16 vCPUs (AMD EPYC, AMD EPYC 9755, Intel Xeon 6975P-C).", "r²SCAN+rVV10 relaxation in our DFT code, 6 runs (108 atoms): 79 to 226 s each on 16 vCPUs (AMD EPYC 9755, Intel Xeon 6975P-C).", "HSE06 single point in our DFT code (108 atoms): 14 s on one H200.", "HSE06 relaxation in our DFT code, 12 runs (108 atoms): 15 to 34 s each on one H100.", "HSE06 search for a lower electronic state in our DFT code, 5 runs (108 atoms): 37 to 73 s each on one H100.", "r²SCAN+rVV10 search for a lower electronic state in our DFT code, 5 runs (108 atoms): 373 to 683 s each on 16 vCPUs (AMD EPYC 9755, Intel Xeon 6975P-C).", "screened hybrid single point in our DFT code (108 atoms): 24 s on one H100.", "screened hybrid single point with a search for a lower electronic state in our DFT code, 4 runs (108 atoms): 53 to 117 s each on one H100.", "rev-vdW-DF2 single point in our DFT code (108 atoms): 27 s on 16 vCPUs (AMD EPYC).", "rev-vdW-DF2 relaxation with a search for a lower electronic state in our DFT code, 4 runs (108 atoms): 96 to 801 s each on 16 vCPUs (AMD EPYC 9755, Intel Xeon 6975P-C, Intel Xeon Platinum 8488C).", "r²SCAN+rVV10 spin–orbit single point in our DFT code (108 atoms): 14 s on one H100.", "r²SCAN+rVV10 spin–orbit single point with a search for a lower electronic state in our DFT code, 4 runs (108 atoms): 23 to 48 s each on one H100."]}